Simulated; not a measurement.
{"formula": "MgCo2Mn2O8", "space_group": "Imm2", "property": "effective masses", "method": {"name": "r²SCAN+U without spin–orbit coupling or phonons, as the bare bands' conductivity masses, averaged over each edge's carriers at 300 K", "program": "The DFT code and BoltzTraP2 26.3.1"}, "notes": ["A carrier's mass is the harmonic mean over directions.", "The distance to the next band is the least at one k-point, among the states within 0.1 eV of the edge.", "The moments are held in their order, which a real crystal may have lost at 300 K. Another order, even of nearly the same energy, can halve or double a heavy mass.", "These masses can depend strongly on the U, and with the same U two codes differed by a quarter in one of our tests. Real carriers in such a crystal may hop as small polarons, which are left out.", "The remaining notes are on the crystal's structure and ground state.", "In our tests on oxides, the gap in r²SCAN with a U missed measured ones by 0.5 eV on average, and was about as often too wide as too narrow.", "r²SCAN+U can choose the wrong magnetic order, or give one to a crystal that really has none."], "caution": "Some of these results are doubtful; see the notes after them.", "values": {"electron_mass_mₑ": 2.1, "electron_masses_by_direction_mₑ": {"along a": 1.6, "along b": 1.6, "along c": 5.2}, "electron_density_of_states_mass_mₑ": 2.0, "effective_density_of_conduction_states_at_300_K_per_cm3": 7.2e+19, "distance_to_the_next_conduction_band_of_its_spin_eV": 0.12, "hole_mass_mₑ": 3.4, "hole_masses_by_direction_mₑ": {"along c": 2.5, "along a": 2.9, "along b": 6.6}, "hole_density_of_states_mass_mₑ": 3.2, "effective_density_of_valence_states_at_300_K_per_cm3": 1.5e+20, "distance_to_the_next_valence_band_of_its_spin_eV": 0.06}, "structure": {"cell": {"a": 5.72, "b": 5.749, "c": 8.046}, "sites": [["Mg", "2a", 0, 0, 0], ["Co", "4c", 0.2471, 0, 0.3799], ["Mn", "4d", 0, 0.2448, 0.6246], ["O", "4c", 0.219, 0, 0.6161], ["O", "4c", 0.2774, 0, 0.1394], ["O", "4d", 0, 0.219, 0.3942], ["O", "4d", 0, 0.2783, 0.8641]], "relaxed_in": "r²SCAN+U (U = 2.3 eV on Co and 1.7 eV on Mn)", "starting_structure": "a calculated one from the Materials Project"}, "ground_state": {"method": "r²SCAN+U", "program": "dft", "energy_above_hull_meV_per_atom": 31, "magnetic_order": "antiferromagnetic"}, "notes_on_the_results": {"notes": ["The magnetic cell is twice as large as the crystal's primitive cell. That folds the bands, so the next band can be the same one, brought from another wavevector.", "The remaining notes are on the crystal's structure and ground state.", "Learned potentials relaxed some other structures of this formula and put them higher, and DFT didn't calculate them, so one may still be lower."], "on_the_method": {"known_error": "We have no test on magnets or on bands as narrow as its holes', whose masses depend strongly on the functional and the U, and whose real carriers often hop as small polarons."}}, "run_times": {"this_property": ["r²SCAN+U single point with band energies, 5 runs (26 atoms, 150 k-points, spin-polarised): from 39 s (bands at 45 k-points) to 5.2 min (bands at 320 k-points) on 16 vCPUs, summing to 15 min.", "BoltzTraP2, band interpolation and Boltzmann transport (26 atoms, 20 bands, 410 irreducible k-points): 8 s on 4 vCPUs (AMD EPYC).", "Together these used 3.9 vCPU-hours."]}}